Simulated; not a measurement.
{"formula": "Ti2AsN", "space_group": "R3m", "property": "Bader charges", "method": {"name": "r²SCAN, with Bader's analysis of the density", "program": "our DFT code", "known_error": "In our tests on over 100 crystals, our DFT code's and VASP's mean charges of an element differed by 0.01 e in the median, and by about 0.3 e at most, in perchlorates, where our DFT code's match a calculation with all the electrons."}, "notes": ["Sites are numbered by element in the order of the structure's list, and are given only where an element's atoms differ by 0.05 e or more.", "A Bader charge is not an oxidation state: in a salt it's usually smaller, and in an alloy it also counts how the atoms share the space.", "Our own script averages the atoms' charges, and gives any maximum of the density on a bond between two like atoms of a non-metal or metalloid to those atoms.", "Electrons between the atoms, as in an electride, count as an atom's unless the density has a maximum there."], "values": {"mean_charges_e": {"Ti": 1.54, "As": -1.19, "N": -1.89}, "charges_of_unlike_sites_e": {"Ti1": 1.61, "Ti2": 1.47}, "mean_basin_volumes_Å3": {"Ti": 9.3, "As": 20.6, "N": 12.1}}, "structure": {"cell": {"a": 3.175, "c": 17.625}, "sites": [["Ti", "3a", 0, 0, 0], ["Ti", "3a", 0, 0, 0.2083], ["As", "3a", 0, 0, 0.438], ["N", "3a", 0, 0, 0.6081]], "relaxed_in": "r²SCAN", "starting_structure": "a calculated one from the Alexandria database"}, "ground_state": {"method": "r²SCAN", "program": "our DFT code", "energy_above_hull_meV_per_atom": 107, "magnetic_order": "none"}, "run_times": {"this_property": ["Our DFT code, r²SCAN single point with Bader charges (4 atoms, 4,624 k-points): 43 s on 4 vCPUs (Intel Xeon)."]}}